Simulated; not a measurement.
{"formula": "AgCuF6", "space_group": "R-3", "property": "lattice thermal conductivity", "of": {"temperature_K": 600}, "method": {"name": "the phonons' Boltzmann equation with three-phonon, four-phonon and isotope scattering but none by spins, and wave-like tunnelling between branches, on forces from r²SCAN", "program": "The DFT code, phono3py 4.13 and FourPhonon 1.3, with our own scripts for the force constants", "known_error": "In our test of r²SCAN near 300 K on 7 crystals with such strongly damped phonons, it was typically a factor of 1.4 from the measured value, and mostly too low. None of those was a metal or a magnet, or held hydrogen."}, "notes": ["Ag and Cu are ordered here on sites with like surroundings, over which a real sample may mix them at random. The conductivity is the ordered model's. Scattering by disorder is left out, so the disordered alloy's may be several times lower, above all where it mixes unlike masses.", "The conductivity is a mean over directions, for the perfect lattice as it is at 0 K, whether or not that survives to this temperature.", "The force constants were fitted to the forces in 170 randomly displaced supercells, with Born charges found by perturbation theory with PBEsol+U, on the crystal as relaxed in that, with a U of 5 eV on Ag and 7 eV on Cu.", "The forces are those of the ferrimagnetic state that was calculated, at 0 K. Heat that the spins carry is left out, and so is their scattering of phonons. That scattering would lower the lattice's part, above all where the spins are disordered. In our test at 300 K, MnF₂, MnO and MnTe, and NiO and Fe₂O₃ with a U, came out at 0.7 to 1.4 times their measured conductivities, but Cr₂O₃ at 3.4 times.", "The strongest bonds set the cubic forces' share, which says little of a loosely held atom.", "The carriers' medians are weighted by the heat that each mode carries, and that of the free path needn't be the product of the other two. These medians follow whichever modes still carry the heat, so more scattering can raise them.", "Branches are counted from the lowest at each wavevector.", "The phonons' mesh has 1,089 wavevectors, and a listed mode's share of the heat is that of all its equivalent wavevectors together. The modes nearest Γ also stand for the longer waves that the mesh misses, so their shares, and those of the lowest frequencies, depend on the mesh. The four-phonon rates are sampled at random, so the lifetime and share of a mode that is scattered mostly that way can be far off.", "Tunnelling between branches is in the conductivity, and is left out of the shares of the heat and of the medians.", "The heat capacity and the diffusivity too are the vibrations' alone.", "Wavevectors q are in the reciprocal axes of the conventional cell.", "The remaining notes are on the crystal's structure and ground state.", "r²SCAN can choose the wrong magnetic order, or give one to a crystal that really has none."], "caution": "Some of these results are doubtful; see the notes after them.", "structure": {"cell": {"a": 5.027, "c": 13.683}, "sites": [["Ag", "3a", 0, 0, 0], ["Cu", "3b", 0, 0, 0.5], ["F", "18f", 0.018, 0.3742, 0.246]], "relaxed_in": "r²SCAN", "starting_structure": "a calculated one from the Alexandria database"}, "values": {"conductivity_W_per_m_K": 4.3, "conductivity_by_axis_W_per_m_K": {"a": 3.8, "b": 3.8, "c": 5.5}, "isotopically_pure_conductivity_W_per_m_K": 4.4, "conductivity_in_100_nm_grains_W_per_m_K": 3.6, "conductivity_by_axis_within_one_100_nm_grain_W_per_m_K": {"a": 3.2, "b": 3.2, "c": 4.6}, "frequency_below_which_heat_is_carried_in_100_nm_grains_cm-1": {"50%": 67, "90%": 230}, "percent_of_heat_by_the_lowest_three_branches_in_100_nm_grains": 81, "lattice_thermal_diffusivity_mm2_per_s": 1.4, "isochoric_heat_capacity_MJ_per_m3_K": 3.17, "heat_carriers": {"median_free_path_nm": 12, "median_speed_km_per_s": 3.0, "median_lifetime_ps": 3.9, "percent_of_heat_capacity_that_carries_half_the_heat": 1.8}, "frequency_below_which_heat_is_carried_cm-1": {"50%": 61, "90%": 182}, "percent_of_heat_by_frequency_cm-1": {"0 to 50": 40, "50 to 100": 39, "100 to 150": 7, "150 to 200": 4, "200 to 250": 1, "250 to 300": 2, "300 to 350": 3, "over 350": 3}, "percent_of_heat_by_branch": {"1": 37, "2": 31, "3": 16, "4": 1, "5": 1, "6": 2, "7 to 24": 12}, "modes_that_carry_the_most_heat": [{"branch": 2, "at": "q = (1/11, 0, 0)", "equivalent_wavevectors": 6, "frequency_cm-1": 20, "speed_km_per_s": 4.3, "lifetime_ps": 24, "percent_of_heat": 4.2}, {"branch": 1, "at": "q = (1/11, 0, 0)", "equivalent_wavevectors": 6, "frequency_cm-1": 16, "speed_km_per_s": 3.7, "lifetime_ps": 30, "percent_of_heat": 4.0}, {"branch": 2, "at": "q = (0, 1/11, 1/3)", "equivalent_wavevectors": 6, "frequency_cm-1": 26, "speed_km_per_s": 3.6, "lifetime_ps": 22, "percent_of_heat": 2.9}, {"branch": 3, "at": "q = (1/11, 0, 0)", "equivalent_wavevectors": 6, "frequency_cm-1": 29, "speed_km_per_s": 4.9, "lifetime_ps": 10, "percent_of_heat": 2.5}, {"branch": 1, "at": "q = (0, 1/11, 1/3)", "equivalent_wavevectors": 6, "frequency_cm-1": 21, "speed_km_per_s": 2.6, "lifetime_ps": 25, "percent_of_heat": 1.6}, {"branch": 1, "at": "q = (1/11, 0, 1/3)", "equivalent_wavevectors": 6, "frequency_cm-1": 19, "speed_km_per_s": 1.9, "lifetime_ps": 40, "percent_of_heat": 1.4}, {"branch": 2, "at": "q = (2/11, −1/11, 1/3)", "equivalent_wavevectors": 6, "frequency_cm-1": 41, "speed_km_per_s": 4.2, "lifetime_ps": 7.8, "percent_of_heat": 1.1}, {"branch": 1, "at": "q = (2/11, −1/11, 1/3)", "equivalent_wavevectors": 6, "frequency_cm-1": 30, "speed_km_per_s": 3.2, "lifetime_ps": 14, "percent_of_heat": 1.1}], "heat_capacity_weighted_anharmonic_linewidth_percent_of_frequency": 4.5, "cubic_forces_at_classical_thermal_displacements_percent_of_harmonic": 29, "four_phonon_percent_of_heat_carrying_phonons_scattering": 16, "tunnelling_percent_of_conductivity": 10}, "ground_state": {"method": "r²SCAN", "program": "dft", "energy_above_hull_meV_per_atom": 1, "magnetic_order": "ferrimagnetic"}, "notes_on_the_results": {"notes": ["The conductivity would be 19% higher without four-phonon scattering, and 2% lower in the relaxation-time approximation.", "Our own correction for the longest sound waves, which phono3py's mesh samples poorly, gives 8% of the conductivity.", "The grains' walls are taken to scatter every phonon. The conductivity in grains includes 0.45 W/(m K) of tunnelling, which was calculated again with the walls' scattering added to the modes' widths. The values by axis within one grain include tunnelling.", "Tunnelling isn't calculated again for the mean values without four-phonon scattering and with one isotope of each element, but is held at 0.45 W/(m K).", "By the fitted force constants, the lowest optical mode at Γ is 132 cm⁻¹, with 100% of its kinetic energy on F; and the lowest mode of the waves that double the cell, at q = (0, 1/2, 1), is 75 cm⁻¹, with 44% of its kinetic energy on Ag, 32% on F and 23% on Cu. A mode can be low because its atoms are heavy, so these shares needn't show which atom is held most loosely.", "At 600 K its phonons are strongly damped. Heat then also shifts their frequencies, which is left out, and can change the value by a third or more.", "A separate calculation of its harmonic spectrum, by frozen waves, found no imaginary mode at its own wavevectors.", "The remaining notes are on the crystal's structure and ground state.", "Without a U, the gap in r²SCAN of a compound with moments on an open d shell can be several times too narrow."]}, "run_times": {"this_property": ["Drawing of randomly displaced supercells: 2 s on 4 vCPUs (Intel Xeon).", "r²SCAN single point, 158 runs (spin-polarised): from 8 s (24 atoms, 24 k-points) to 58 s (40 atoms, 50 k-points) on 16 vCPUs, summing to 44 min.", "r²SCAN single point, 16 runs (24 atoms, 18 k-points, spin-polarised): 23 to 34 s each on 4 vCPUs (Intel Xeon), summing to 7.7 min.", "PBEsol+U single point, 2 runs (8 atoms, spin-polarised): 8 s (98 k-points) and 13 s (432 k-points) on 4 vCPUs (Intel Xeon).", "PBEsol+U relaxation (8 atoms, 98 k-points, spin-polarised, 7 steps): 10 s on 4 vCPUs (Intel Xeon).", "PBEsol+U single point with band energies, 3 runs (8 atoms, 432 k-points, spin-polarised): from 11 s (bands at 15 k-points) to 16 s (bands at 93 k-points) on 4 vCPUs (Intel Xeon), summing to 39 s.", "PBEsol+U DFPT permittivity and Born charges with their ground state (8 atoms, 6×6×6 k-mesh, further k-points of its own for the field's response, spin-polarised): 25 s on 16 vCPUs (AMD EPYC).", "phono3py and FourPhonon, phonon Boltzmann transport with three-phonon scattering and randomly sampled four-phonon processes, after a fit of force constants to given forces (8 atoms, 1,089 three-phonon q-points): 3.1 min on 16 vCPUs (AMD EPYC).", "Together these used 13 vCPU-hours."]}}